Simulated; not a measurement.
{"series": "The hop of an interstitial Cr in crystals with a gap, at the charge +3", "what_changes": "the host", "about": "These values are gathered from the members' own records, and the series may have further members that aren't given here. A pair of members is compared in the methods that have both. The methods disagree on it if two put it in opposite orders, each by more than any stated margin, and it's otherwise too close to tell if one is within that margin. Signs are counted likewise. A percentage is null where the mean size is within the margin. Agreement between methods doesn't show that they're right.", "quantities": [{"quantity": "the migration volume, in Å³", "methods_and_checks": ["Plane-wave PAW DFT, from supercells' stresses, with each method on its own lattice. This kind missed its check against measurements. The main methods missed five measured migration volumes, all small, by 93% of their mean size on average. Only one was in a host with a gap, germanium, where r²SCAN has the right sign but over twice the size. No saddle's anisotropy was checked. A migration volume can depend on the supercell's size, mostly in oxides and Ge. In r²SCAN a larger supercell changed 13 of 77 migration volumes by over 10% and 0.5 Å³, with a median of 19% among those. Ten of them were among the 32 in oxides, and two among the five in Ge."], "members": [{"member": "anatase TiO2"}, {"member": "bixbyite In2O3"}, {"member": "bixbyite Sc2O3"}, {"member": "crystalline InGaZnO4 with Ga and Zn ordered"}, {"member": "fluorite-type CaF2", "note": "The atom that moves most is Ca. In its lowest form the added Cr has taken a site of Ca, and the lattice nearby has made room for the Ca that it ousted.", "r²SCAN": 6.1, "HSE06": 6.6, "PBEsol": 6.2}, {"member": "monoclinic HfO2"}, {"member": "monoclinic ZrO2"}, {"member": "polar Hf0.5Zr0.5O2 with its cations ordered"}, {"member": "polar orthorhombic HfO2"}, {"member": "quartz-type GeO2"}, {"member": "rutile GeO2"}, {"member": "wurtzite AlN", "note": "The atom that moves most is Al.", "r²SCAN": 4.0, "HSE06": 4.0}, {"member": "wurtzite BeO", "note": "The atom that moves most is Be."}, {"member": "wurtzite GaN", "r²SCAN": 6.0, "HSE06": 6.1, "PBEsol": 5.4}, {"member": "wurtzite ZnO", "note": "The atom that moves most is Zn."}, {"member": "zircon-type ZrSiO4"}]}]}